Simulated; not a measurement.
{"formula": "BaFe2Se3", "space_group": "P2_1", "property": "relaxed structure and ground state", "method": {"name": "PBE+U (U = 3.5 eV on Fe)", "program": "dft", "in_general": "The crystal is relaxed with density functional theory in a plane-wave PAW code, using PBE+U, with spin. That is PBE, a GGA functional, with Dudarev's U of 2.4 eV on V, 2.8 eV on Cr, 3.9 eV on Mn, 3.5 eV on Fe, 3.32 eV on Co, 6.2 eV on Ni, 4.38 eV on Mo and 6.2 eV on W. DFT starts from a learned potential's guess (PET-MAD or PET-OMat) where that lies near the starting structure, and from the starting structure too where the guess goes far. A few collinear magnetic orders are tried wherever a moment survives, and the relaxation keeps the starting symmetry unless such an order, or an order of the orbitals, lowers it. All this is at 0 K, for perfectly ordered crystals, without zero-point energy, spin–orbit coupling or long-range dispersion forces. Each U acts on the metal's d orbitals, made orthogonal to its neighbours' orbitals. The values are those that Wang et al. use (2021, Sci. Rep. 11, 15496), but we refitted V's, Cr's and Fe's to measured enthalpies, since theirs act on other orbitals and are too strong on these. With a U the d electrons can settle in several states. So where a magnetic ion's electrons have a choice of orbitals, or a magnet has little or no gap, the DFT code searches for the lowest state within the cell. Where its orbitals have less symmetry than the crystal, the atoms are free to follow.", "caveats": ["The U was chosen for oxides and halides. In our tests with r²SCAN and its own U on 17 magnetic insulators of Cr to Ni with S, Se or Te, the gaps missed the measured ones by 0.6 eV on average with that U, and by 0.7 without. Those of Cr and Mn stayed too narrow, and those of FePS₃, La₂Co₂O₃Se₂ and NiS₂ became about 1 eV too wide. It also gave gaps of about 1.5 eV to NiS, which is probably a metal (Panda et al., arXiv:1311.7443), and to FeS as it relaxed from NiS's structure, though its real form has 0.04 (quoted by Ricci and Bousquet, arXiv:1511.01327)."]}, "notes": ["The U was chosen for oxides and halides. In our tests with r²SCAN and its own U on 17 magnetic insulators of Cr to Ni with S, Se or Te, the gaps missed the measured ones by 0.6 eV on average with that U, and by 0.7 without. Those of Cr and Mn stayed too narrow, and those of FePS₃, La₂Co₂O₃Se₂ and NiS₂ became about 1 eV too wide. It also gave gaps of about 1.5 eV to NiS, which is probably a metal (Panda et al., arXiv:1311.7443), and to FeS as it relaxed from NiS's structure, though its real form has 0.04 (quoted by Ricci and Bousquet, arXiv:1511.01327)."], "caution": "Some of these results are doubtful; see the notes after them.", "values": {"volume_Å3_per_atom": 27.43, "density_g_per_cm3": 4.9, "band_gap_eV": 1.45, "least_direct_gap_eV": 1.61, "magnetic_order": "antiferromagnetic", "net_spin_moment_μB_per_formula_unit": 0.0, "largest_atomic_spin_moment_μB": 3.33}, "structure": {"cell": {"a": 9.667, "b": 5.507, "c": 12.367, "beta": 90.04}, "sites": [["Ba", "2a", 0.0243, 0, 0.1841], ["Ba", "2a", 0.4741, 0.0027, 0.6843], ["Fe", "2a", 0.1556, 0.7552, 0.5109], ["Fe", "2a", 0.1715, 0.256, 0.5152], ["Fe", "2a", 0.3363, 0.7283, 0.0134], ["Fe", "2a", 0.3372, 0.2289, 0.0156], ["Se", "2a", 0.0165, 0.5027, 0.3839], ["Se", "2a", 0.1606, 0.9955, 0.9214], ["Se", "2a", 0.2406, 0.4942, 0.1626], ["Se", "2a", 0.2594, 0.5109, 0.6607], ["Se", "2a", 0.3402, 0.9971, 0.4225], ["Se", "2a", 0.4811, 0.4901, 0.8838]], "relaxed_in": "PBE+U (U = 3.5 eV on Fe)", "starting_structure": "a measured one from the Crystallography Open Database", "before_relaxation": {"space_group": "Pnma", "cell": {"a": 12, "b": 5.471, "c": 9.216}, "sites": [["Ba", "4c", 0.1841, 0.25, 0.0106], ["Fe", "8d", 0.0053, 0.0007, 0.3546], ["Se", "4c", 0.1273, 0.25, 0.5071], ["Se", "4c", 0.3569, 0.25, 0.7305], ["Se", "4c", 0.3981, 0.25, 0.3174]]}}, "measured": ["The calculation began from the structure of COD 1504313 (Caron et al., Physical Review B, 2011, doi:10.1103/PhysRevB.84.180409)."], "notes_on_the_results": {"notes": ["Relaxed BaFe₂Se₃: space group P2_1, 24 atoms in the primitive cell, 27.43 Å³ per atom, 4.90 g/cm³", "The crystal began in space group Pnma with 24 atoms in the primitive cell, and lost some of that symmetry.", "Neighbours: Ba1 and Ba2 have 9 Se (8 at 3.34 to 3.75 and 1 at 4.22 to 4.24 Å) and 2 Fe at 3.86 to 3.99 Å [more Se from 4.82 Å]. Fe1, Fe3 and Fe4 have 4 Se at 2.43 to 2.61 Å and 2 Fe at 2.75 to 2.76 Å [FeSe₄ tetrahedron, angles 100 to 117°]. Fe2 has 4 Se at 2.43 to 2.61 Å and 2 Fe at 2.75 and 2.76 Å [FeSe₄ tetrahedron, angles 100 to 117°]. Se1 and Se6 have 4 Fe at 2.49 to 2.61 Å and 2 Ba at 3.65 to 3.75 Å. Se2 and Se5 have 2 Fe at 2.43 to 2.52 Å (68° apart) and 4 Ba (3 at 3.49 to 3.57 and 1 at 4.22 to 4.24 Å). Se3 and Se4 have 2 Fe at 2.43 to 2.51 Å (68° apart) and 3 Ba at 3.34 to 3.50 Å.", "Formation energy: not given, since in PBE+U it is measured from an energy of Fe fitted to oxides and halides, which may not hold here. In our tests in r²SCAN+U such fitted energies put FeS₂, MoS₂, VN, WC and NiAl 0.3 to 0.6 eV per atom above their measured enthalpies.", "Energy above competing phases: not given, for the same reason.", "Magnetism: antiferromagnetic, with no net moment. Spins are opposed in all of the Fe1–Fe2 pairs at 2.76 Å and in all of the Fe3–Fe4 pairs at 3.18 Å. The moments within atomic spheres, whose radii are about 0.4 of each atom's shortest bond and so grow with it, are Fe1 ±3.30, Fe2 ±3.33, Fe4 ±3.33, Fe3 ±3.33, Se3 ±0.08, Se2 ±0.08 μB.", "This is the lowest state found from 38 collinear starts. On the structure to which parallel spins first relaxed, rougher runs with fewer k-points give the states these energies in meV per Fe, by the share of Fe–Fe pairs that are opposed: all at 2.72 Å, none at 6.45 Å and none at 6.56 Å, −77; this order (half at 2.72 Å, half at 6.45 Å and half at 6.56 Å), −77; all at 2.72 Å, all at 6.45 Å and none at 6.56 Å, −77; all at 2.72 Å, half at 6.45 Å and all at 6.56 Å, −74; parallel, 0. With each relaxed and with the full k-points, this state lies 69 meV per Fe below parallel spins. The order that is lowest in the list ends 1.9 meV per Fe above this one. It seems to lack the change of structure that this one has. So that difference may be no coupling of the spins, and the pattern of the opposed spins is in doubt. In the rougher runs, another order has nearly this one's energy, and a gap in PBE+U that is about 0.3 eV wider. The list leaves out further states, from −73 up.", "Parallel spins gain 28 meV per Fe by a distortion that changes the crystal's symmetry, to which an opposed order led, and the comparison allows for that.", "Occupations of the d shells' natural orbitals, out of 1 for each spin, with U = 3.5 eV on Fe: Fe1, majority 1.00, 0.99 × 3, 0.97 and minority 0.97, 0.18, 0.15, 0.12, 0.09; Fe2, majority 1.00, 0.99 × 4 and minority 0.96, 0.19, 0.16, 0.10, 0.09; Fe4, majority 1.00, 0.99 × 4 and minority 0.92, 0.26, 0.14, 0.11, 0.06; Fe3, majority 1.00, 0.99 × 4 and minority 0.92, 0.27, 0.15, 0.10, 0.06.", "These electrons may settle in several states, and this is the lowest that a search found in this cell. Their orbitals have less symmetry than the starting structure, and the atoms were free to follow. A run that starts from free atoms' orbitals, with high parallel spins, ends instead in a metal. That lies 18 meV per atom above the lowest state that a search of the orbitals finds, with both on a starting guess that a learned potential had relaxed and DFT hadn't.", "Band gap (PBE+U): 1.45 eV, indirect, from the zone-boundary point k = (0, 0.5, 0) to Γ. The least direct gap is 1.61 eV, at Γ. Here k is in the reciprocal axes of the conventional cell."], "on_the_method": {"caveats": ["The order that is lowest in the list ends 1.9 meV per Fe above this one. It seems to lack the change of structure that this one has. So that difference may be no coupling of the spins, and the pattern of the opposed spins is in doubt.", "Formation energy: not given, since in PBE+U it is measured from an energy of Fe fitted to oxides and halides, which may not hold here. In our tests in r²SCAN+U such fitted energies put FeS₂, MoS₂, VN, WC and NiAl 0.3 to 0.6 eV per atom above their measured enthalpies."]}}, "run_times": {"this_calculation": ["PBE+U single point, 23 runs (24 atoms): from 31 s (24 k-points, light settings) to 12 min (24 k-points, spin-polarised, light settings) on 4 vCPUs, summing to 82 min.", "PBE+U single point, 71 runs (spin-polarised): from 24 s (24 atoms, 24 k-points, light settings) to 6.2 min (24 atoms, 64 k-points) on 16 vCPUs, summing to 96 min.", "PBE+U search for the lowest filling of the orbitals, 3 runs (24 atoms, 4 k-points, spin-polarised, light settings): 13 to 35 min each on 4 vCPUs (Intel Xeon), summing to 67 min.", "PBE+U single point, 4 runs (24 atoms, spin-polarised): from 2.9 min to 7.7 min (both of those: 24 k-points, light settings) on 4 vCPUs, summing to 22 min.", "PBE+U single point, 17 runs (spin-polarised, light settings): from 1.7 min to 22 min (both of those: 24 atoms, 24 k-points) on 16 vCPUs, summing to 98 min.", "PBE+U single point (24 atoms, 64 k-points, spin-polarised): 11 min on 32 vCPUs (AMD EPYC).", "PBE+U relaxation, 19 runs (spin-polarised): from 23 s (24 atoms, 16 k-points, 2 steps) to 7.9 min (24 atoms, 36 k-points, 11 steps) on 16 vCPUs, summing to 68 min.", "PBE+U single point, with its SCF unconverged (24 atoms, 24 k-points, spin-polarised, light settings): 11 min on 4 vCPUs (AMD EPYC).", "PBE+U single point, with its SCF unconverged (24 atoms, 64 k-points, spin-polarised): 12 min on 16 vCPUs (AMD EPYC).", "PBE+U relaxation, 3 runs (24 atoms, spin-polarised): from 20 min (60 k-points, 8 steps) to 38 min (16 k-points, 10 steps) on 16 vCPUs, summing to 91 min.", "PBE+U relaxation, with its SCF unconverged, 2 runs (24 atoms, 16 k-points, spin-polarised): 2.5 to 2.8 min each on 16 vCPUs (AMD EPYC).", "PBE+U single point with band energies, 2 runs (24 atoms, 64 k-points, spin-polarised): 1.9 min (bands at 25 k-points) and 2.9 min (bands at 80 k-points) on 16 vCPUs (Intel Xeon).", "Together these used 117 vCPU-hours."]}}